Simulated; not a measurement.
{"formula": "CaCuHg2F8", "space_group": "P-1", "property": "magnetic ground state among collinear orders", "method": {"name": "r²SCAN", "program": "dft", "known_error": "On insulators without a U in our tests, it told rightly whether a magnet has a net moment or is an antiferromagnet in 124 of 135, missed measured ordered moments by 0.4 μB on average, and gave an order to 9 of 22 that really have none. Its competing phases and elements may have used any of our builds. Put on one zero, their energies agreed within 0.13 meV per atom in nine of ten, but about one magnetic run in fifty ended in another state."}, "notes": ["The moments are spins alone, and a site's is that within a sphere whose radius is about 0.4 of its atom's shortest bond.", "A label such as F2 counts that element's sites, in the structure's order.", "The values with spin–orbit coupling rest on a further run, with no atom moved and the spins started along c. All the others leave it out."], "caution": "Some of these results are doubtful; see the notes after them.", "structure": {"cell": {"a": 3.891, "b": 5.453, "c": 7.749, "alpha": 84.19, "beta": 89.03, "gamma": 85.85}, "sites": [["Ca", "1a", 0, 0, 0], ["Cu", "1b", 0, 0, 0.5], ["Hg", "2i", 0.4902, 0.4712, 0.256], ["F", "2i", 0.0322, 0.3162, 0.7743], ["F", "2i", 0.0448, 0.1634, 0.2755], ["F", "2i", 0.3988, 0.771, 0.4789], ["F", "2i", 0.4974, 0.7599, 0.9799]], "relaxed_in": "r²SCAN", "starting_structure": "a calculated one from the Alexandria database"}, "values": {"magnetic_order": "ferromagnetic", "kind_of_order_is_decided_in_this_method": false, "net_moment_μB_per_formula_unit": 1.0, "magnetisation_T": 0.071, "site_moments_μB": {"Cu": 0.76, "F2": 0.06, "F3": 0.06}, "with_spin_orbit": {"sizes_of_spin_moments_μB": {"Cu": 0.76}, "net_spin_moment_μB_per_formula_unit": 1.0}, "without_it_on_the_same_k_points": {"sizes_of_spin_moments_μB": {"Cu": 0.76}, "net_spin_moment_μB_per_formula_unit": 1.0}, "list_of_orders": [{"order": "spins opposed in none of the Cu–Cu pairs at 3.89 Å, all at 5.45 Å and all at 7.75 Å", "energy_meV_per_magnetic_atom": -0.1}, {"order": "spins opposed in none of the Cu–Cu pairs at 3.89 Å, all at 5.45 Å and none at 7.75 Å", "energy_meV_per_magnetic_atom": -0.1}, {"order": "spins opposed in none of the Cu–Cu pairs at 3.89 Å, none at 5.45 Å and all at 7.75 Å", "energy_meV_per_magnetic_atom": 0.0}, {"order": "parallel spins", "energy_meV_per_magnetic_atom": 0}, {"order": "spins opposed in all of the Cu–Cu pairs at 3.89 Å, none at 5.45 Å and all at 7.75 Å", "energy_meV_per_magnetic_atom": 0.9}]}, "ground_state": {"method": "r²SCAN", "program": "dft", "energy_above_hull_meV_per_atom": 37}, "notes_on_the_results": {"notes": ["By their coarse meshes of k-points, the list's energies can be several meV off.", "The magnetic order is undecided, since the lowest states are too close to rank with confidence. One of them has opposed spins and no net moment, and the values are for another.", "No state is clearly lower than this one, of those found from nine collinear starts. The list's distances and energies, per Cu, are from rougher runs with fewer k-points, on the structure relaxed from parallel spins. With the full k-points, and relaxed only where that promised a gain, the best other state lies 0.1 meV per Cu lower. That is so slight that parallel spins are shown by convention. The gap depends on the order: in r²SCAN and on the same k-points, another state, with opposed spins and no net moment, has a gap that is 0.06 eV wider. The list leaves out further states, from +0.9 up.", "Without a U, the gap in r²SCAN of a compound with moments on an open d shell can be several times too narrow."]}}